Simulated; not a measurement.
{"formula": "NaZnMoO4(OH)", "space_group": "Pnma", "property": "lattice thermal conductivity", "of": {"temperature_K": 300}, "method": {"name": "harmonic phonons by finite displacements in r²SCAN", "program": "Our DFT code for the forces and phonopy 4.13 for the interpolation, with our own scripts for the force constants and sums", "known_error": "In our tests of r²SCAN, 11 of 136 crystals with a measured structure had an imaginary mode, and in 7 crystals whose lowest mode was at 20i to 73i cm⁻¹, VASP's lay within 9 cm⁻¹ of it."}, "notes": ["Wavevectors q are in the reciprocal axes of the conventional cell.", "The remaining notes are on the crystal's structure and ground state.", "In a wide-gap oxide of Ti, V, Nb, Ta, Mo or W, the gap in r²SCAN is typically 0 to 15% below the measured edge of absorption, by our tests."], "caution": "Some of these results are doubtful; see the notes after them.", "values": {"conductivity_W_per_m_K": null}, "structure": {"cell": {"a": 7.83, "b": 6.124, "c": 9.218}, "sites": [["Na", "4c", 0.1374, 0.25, 0.3123], ["Zn", "4a", 0, 0, 0], ["Mo", "4c", 0.124, 0.25, 0.6709], ["O", "4c", 0.1324, 0.25, 0.0653], ["O", "4c", 0.3151, 0.25, 0.5629], ["O", "4c", 0.4536, 0.25, 0.9517], ["O", "8d", 0.1141, 0.0133, 0.7806], ["H", "4c", 0.2465, 0.25, 0.0229]], "relaxed_in": "r²SCAN", "starting_structure": "a measured one from the Crystallography Open Database"}, "ground_state": {"method": "r²SCAN", "program": "our DFT code", "energy_above_hull_meV_per_atom": 0, "magnetic_order": "none"}, "notes_on_the_results": {"notes": ["No conductivity was calculated, since the Boltzmann equation needs every phonon to be real.", "There are imaginary modes at 2 of the 8 wavevectors that were calculated. The lowest calculated mode is 22i cm⁻¹ at q = (0, 1/2, 0). It has 77% of its kinetic energy on O and 10% on Mo. O moves furthest. So the crystal would probably distort at 0 K, unless zero-point motion prevents it. Heat can make such a structure stable, which harmonic phonons can't show."]}, "run_times": {"this_property": ["Our DFT code, r²SCAN single point, 147 runs: from 13 s (36 atoms, 64 k-points) to 67 s (72 atoms, 32 k-points) on 16 vCPUs (AMD EPYC), summing to 90 min.", "Our DFT code, r²SCAN DFPT permittivity and Born charges with their ground state (36 atoms, 24 k-points, further k-points of its own for the field's response): 30 s on 16 vCPUs (AMD EPYC).", "phonopy, phonon spectrum and thermal properties from given force constants (36 atoms): 9 s on 4 vCPUs (AMD EPYC).", "phonopy, phonon density of states from given force constants (36 atoms): 3 s on 4 vCPUs (AMD EPYC).", "Together these used 24 vCPU-hours."]}}